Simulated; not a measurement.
{"material": "amorphous SiO₂/largely crystalline HfO₂ with an oxide layer of 50% Al and 50% Zr", "family": "dipole layers between amorphous silica and largely crystalline hafnia", "design": {"dopant": "Al", "codopant": "Zr", "share": 50}, "added_cations_1e14_per_cm2": {"Al": 3.63, "Zr": 3.63}, "method": "Learned potentials made this structure. NEP89 quenched the two films, and PET-MAD relaxed them, and then, with every mass set to 25 u, melted the middle of the stack at 5000 K, held it at 3200 K for 4.5 ps, cooled it to 1400 K in 9 ps and then to 100 K, and relaxed it. r²SCAN in our DFT code at 500 eV (PAW, Γ point, dipole correction) then relaxed it for up to 12 steps, towards 0.12 eV/Å. Atoms tagged 0 stayed where the potentials put them, and those tagged 2 moved as one body. The undoped stacks' and crystalline oxides' values were calculated beforehand in our DFT code, with the same PAW files. A threshold shift is the vacuum step of a blank, which is the same stack with a layer of HfO₂, less this stack's.", "check_against_measurements": {"summary": "This method missed its check against measured shifts twice. At first, against the stack with no layer, only three of La, Al, Y, Mg and Sc had the right sign, where four were asked. The blank was brought in after that, and Ti, Ta, Sr and three lanthanides were tried, the last with Y standing in for them in the melt. Differences between layers were then 0.32 V off (root mean square), where 0.25 was allowed and predicting no change gives 0.44. Against the blank, ten of the 11 shifts were too negative, and two of the three measured as positive weren't reproduced. The most negative shift was about twice the largest reported for it, and for the four new elements with negative measured shifts, differences were no better than predicting none. So the check supports a large change's direction, and not its size. Most measured doses are unknown, and two values are inferred from abstracts. The other elements, and the gap, thickness and energy, are unchecked.", "properties": {"threshold shift": {"bar": "missed, with differences between layers 0.32 V off, where 0.25 was allowed and predicting no change gives 0.44, and two of three measured positive shifts not reproduced", "least_change_taken_as_resolved": "0.75 V"}}}, "limits": "There is no silicon channel, gate metal or fixed charge, and the layer was put at the interface by hand. The potentials have no explicit long-range electrostatics. PET-MAD's energies favour large dipoles more than r²SCAN's do, so it probably exaggerates differences between layers. The slab's free faces can set its gap. The melt's height is fixed by an assumed volume for each oxide, which the added thickness mostly repeats.", "zero_of_the_shifts": "The blank only adds HfO₂ to HfO₂, which should shift nothing, yet its vacuum step lies 0.26 ± 0.05 V from that of the stack with no layer, for an unknown cause. So the zero of these shifts is unsure by about that much, and those from the blank were mostly more negative than the measured ones.", "cells": 128, "threshold_shift_V": {"mean": 0.092, "standard_error": 0.076}, "added_thickness_angstrom": {"mean": 2.309, "standard_error": 0.023}, "slab_gap_r2SCAN_plus_HSE06_opening_eV": {"mean": 4.997, "standard_error": 0.052}, "energy_per_cation_from_crystalline_oxide_eV": {"mean": 0.43, "standard_error": 0.029}, "single_cells_shifts_V": [0.37, 0.72, 0.7, -0.38, -0.23, 0.82, 1.05, 0.28, -0.82, 0.6, -1.16, 0.43, 0.31, 1.85, 1.1, 0.24, -0.97, -0.35, 0.58, 0.14, -0.67, 0.66, -1.23, 0.84, 0.1, -0.37, -0.61, -0.55, 0.06, -0.15, 0.63, -1.84, -0.38, -0.06, 0.97, 0.12, -2.6, 0.33, -0.62, -0.45, 0.17, -0.39, 0.34, -1.64, -1.17, 0.99, 0.77, 0.99, -0.23, 0.77, -0.02, 0.02, 0.57, 1.06, 0.71, 0.34, -0.98, 0.92, 1.08, 0.08, 0.78, 0.92, 0.98, -0.07, -0.6, 0.13, -2.2, 0.47, -0.4, -1.09, 0.22, 1.04, 0.42, -0.22, 1.59, -0.58, -0.55, 1.12, -0.96, 0.08, 0.86, 1.16, -0.09, 1.36, -0.06, -0.49, -0.51, 0.14, 0.2, 0.47, 0.38, 1.05, -0.65, 1.83, 1.09, -0.7, -1.03, 0.02, -1.03, -0.63, -0.2, 0.37, 0.71, -0.18, 1.43, 1.98, -0.52, 0.1, 0.04, -0.39, 0.7, 0.68, -0.82, 0.39, 0.71, -1.18, 0.06, -0.24, -0.79, -2.48, 0.59, 0.33, 1.68, 0.37, 0.29, 1.17, -1.2, -0.08], "report": "Means over 128 cells, each ± its standard error. Learned potentials melted, quenched and relaxed them, and r²SCAN relaxed their middles further.\nThreshold shift from the blank: +0.09 ± 0.08 V. Single cells scatter by 0.86 V, with quartiles of −0.46, +0.13 and +0.71 V.\nThat is a dipole of +0.03 ± 0.03 D for each added cation, counted positive where the hafnia's side is positive.\nFrom the stack with no layer, the shift would be +0.36 ± 0.08 V. The check against measurements didn't settle which zero is better.\nFormal ionic charges on the same atoms, with no electronic screening, would give −0.01 ± 0.29 V from the blank.\nIn 4 of the cells, HSE06 at fixed atoms moves the shift by +0.01 ± 0.02 V. That isn't included.\nMeasured with Al alone, in other stacks: +40 mV for each 10¹⁴/cm² (Suarez-Segovia et al., IEEE Electron Device Letters), and +0.12 V for 0.56 nm of its oxide (Zheng et al., IEEE Transactions on Electron Devices, 2022).\nNo measured shift was compared for Zr.\nAl: effective coordination number 4.2, with Al–O bonds of 1.79 Å. Of its oxygens, 37% also bind Si and 54% Hf. Its depths have a standard deviation of 1.9 Å.\nZr: effective coordination number 5.0, with Zr–O bonds of 2.06 Å. Of its oxygens, 33% also bind Si and 59% Hf. Its depths have a standard deviation of 1.7 Å.\nAgainst the stack with no layer, Si–O–Si bridges change by −2.3 ± 0.2 a cell, and oxygens on just one Si by +4.6 ± 0.4. Against the blank, whose HfO₂ itself opens about two bridges, they change by −0.3 ± 0.2 and +0.5 ± 0.3.\nCells with an O–O bond: 1.\nThickness added to the stack with no layer: +2.31 ± 0.02 Å. The melt was held 2.29 Å taller, by an assumed 31.6 Å³ for each added cation with its oxygen, so this thickness mostly repeats an input.\nGap of the whole slab: 5.00 ± 0.05 eV, against 5.09 in the blank. It is r²SCAN's mean of 3.88 eV, plus the 1.11 eV that HSE06 adds in 4 of the cells.\nIn r²SCAN the highest filled state lies 95% on O, with 29% in the two unmelted outer layers. In r²SCAN the lowest empty state lies 39% on O, 36% on Hf, 22% on Zr, with 43% in the two unmelted outer layers. A state's shares are as our DFT code divides it among the atoms, and another division would give other shares.\nEnergy to take in a cation from Al₂O₃ (space group 167, relaxed in r²SCAN in VASP) and ZrO₂ (space group 14, relaxed in r²SCAN in VASP): +0.43 ± 0.03 eV. It includes what the fast quench leaves in the glass.\nr²SCAN's root mean square force on the melted atoms was 0.18 eV/Å before it relaxed them. The largest force left in a cell has a median of 0.10 eV/Å, and is at most 2.29.", "run_times": ["melt and quench of 2 cells with the learned potential PET-MAD, 64 runs (166 atoms): 2,160 to 4,729 s each on 4 vCPUs (Intel Xeon).", "r²SCAN relaxation in our DFT code, 128 runs (166 atoms): 83 to 837 s each on 16 vCPUs (AMD EPYC, Intel Xeon).", "HSE06 single point in our DFT code, 4 runs (166 atoms): 379 to 714 s each on 16 vCPUs (AMD EPYC, Intel Xeon)."]}